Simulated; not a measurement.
{"formula": "Ca2Au4Zn3In", "space_group": "P-4m2", "property": "plasma frequency and Fermi velocity", "method": {"name": "r²SCAN", "program": "The DFT code and BoltzTraP2 26.3.1", "known_error": "In our tests on 28 metals, its plasma frequencies missed the measured ones by 13% in the median and were mostly too high, most of all in the magnets Fe and FeSn, at 1.7 and 2.6 times the measured."}, "notes": ["BoltzTraP2 interpolated the bands from 1632 irreducible k-points. The sums over the Fermi surface are at 300 K, without spin–orbit coupling. The plasma frequency is Drude's, unscreened. All electrons are taken to have one mean free path λ, which isn't calculated. Correlations that make electrons heavier are left out."], "values": {"plasma_frequency_eV": 5.17, "rms_fermi_velocity_1e5_m_per_s": 7.11, "resistivity_times_mean_free_path_1e-16_ohm_m2": 14.2, "lowest_plasma_frequency_eV": 3.52, "highest_plasma_frequency_eV": 5.83, "resistivity_times_mean_free_path_along_best_axis_1e-16_ohm_m2": 11.3, "resistivity_times_mean_free_path_along_worst_axis_1e-16_ohm_m2": 29.0}, "structure": {"cell": {"a": 4.263, "c": 11.436}, "sites": [["Ca", "2g", 0, 0.5, 0.2418], ["Au", "1a", 0, 0, 0], ["Au", "1b", 0.5, 0.5, 0], ["Au", "2g", 0, 0.5, 0.6524], ["Zn", "1c", 0.5, 0.5, 0.5], ["Zn", "2g", 0, 0.5, 0.8708], ["In", "1d", 0, 0, 0.5]], "relaxed_in": "r²SCAN", "starting_structure": "a calculated one from the Alexandria database"}, "ground_state": {"method": "r²SCAN", "program": "dft", "energy_above_hull_meV_per_atom": 34, "magnetic_order": "none"}, "notes_on_the_results": {"notes": ["The plasma frequency is 5.83 eV in the ab plane and 3.52 along c, with a root mean square of 5.17. On their own k-mesh, these sums have 0.42 states per eV and atom at the Fermi level.", "The resistivity times λ is 11.3 × 10⁻¹⁶ Ω m² in the ab plane and 29.0 along c, with a harmonic mean of 14.2."]}, "run_times": {"this_property": ["r²SCAN single point with band energies (10 atoms, 256 k-points, bands at 50 k-points): 35 s on 4 vCPUs (AMD EPYC).", "r²SCAN single point with band energies, 9 runs (10 atoms, 256 k-points): from 16 s (bands at 105 k-points) to 44 s (bands at 320 k-points) on 16 vCPUs (AMD EPYC), summing to 4.9 min.", "BoltzTraP2, band interpolation and Boltzmann transport, 5 runs (10 atoms, 10 bands): from 9 s (50 irreducible k-points) to 29 s (1,632 irreducible k-points) on 4 vCPUs (AMD EPYC), summing to 74 s.", "Together these used 85 vCPU-minutes."]}}